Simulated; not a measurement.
{"material": "CuAu(101) on CuAlO₂(01−12) (delafossite structure)", "family": "metal films on oxides and halides", "design": {"metal": "CuAu(101)", "substrate": "CuAlO2(01-12)"}, "interface": "CuAu(101) on CuAlO₂(01−12) (delafossite structure)", "metal_structure": "L1₀", "model": "A clean film on a clean face, at 0 K. It is strained to a common cell with at least six of its atoms to a layer, and never to a smaller one or a multiple of that, even where the two lattices match, so it usually meets the face at many different sites. The work of adhesion is the work to part them, or twice the metal's surface energy if that is less. The contact angle follows from it by the Young–Dupré equation.", "method": "r²SCAN+rVV10 with PAW at 450 eV, in the DFT code. The learned potential PET-MAD searched for the face's reconstruction and the film's placing, and DFT relaxed the lowest that it found, with the ceramic's lower half held and the film's outer layers rigid. There is no dipole correction. Each material's crystal and surface energy, and an insulator's band edges, were calculated once beforehand, and aren't among this design's timed runs.", "check_against_measurements": {"summary": "The work of adhesion was compared with published wetting, mostly read at second hand (Harding 1970, Ogino 1973, Li 1992, Gladkikh 2015, and others). Nearly all is of liquid drops, whose works were divided by 0.78, the median ratio of the liquids' measured tensions to the calculated surface energies. On 46 pairs, changes were 0.73 J/m² off, against 0.84 for predicting none, but changes of substrate alone were no better than predicting none, and Fe, Co and Ni on silica came out about 1 J/m² too low. So the least change is supported only for a change of metal. A single contact angle, fitted to all pairs, does better, at 0.60. Pairs that reacted in the laboratory were left out, though some are allowed here, such as Ti on MgO. The angle was not scored, and the height and the barrier are unchecked. Three pairs that were found later, on Y₂O₃ and BaTiO₃, were missed by 0.4 to 0.6 J/m², and leave those figures nearly as they are. Only 16 of the listed crystals were compared, so the rest are unchecked, as are films of Sb, Bi and compounds.", "properties": {"work of adhesion": {"bar": "missed, with an error in a change of 0.73 J/m² where at most 0.45 was allowed, and 73% of signs right where 80% were needed", "least_change_taken_as_resolved": "0.8 J/m²"}}, "failed": {"a work of adhesion's change between two substrates": "an error in a change of 0.68 J/m², against a bar of 0.45 and 0.60 for predicting no change"}}, "warnings": ["The film is perfectly ordered, and none of its elements is let gather at a face. Its contact angle is only formal."], "work_of_adhesion_J_per_m2": 1.06, "work_to_part_J_per_m2": 1.06, "work_to_part_before_sides_relax_J_per_m2": 1.3, "work_to_part_by_PET_MAD_J_per_m2": 0.53, "given_back_as_sides_relax_J_per_m2": {"film": 0.05, "ceramic": 0.19}, "contact_angle_degrees": 104, "metal_surface_energy_J_per_m2": 1.41, "ceramic_surface_energy_mean_of_both_faces_J_per_m2": 1.3, "first_layer_above_highest_ceramic_atom_angstrom": 2.18, "first_layer_to_nearest_ceramic_atom": {"Au–O": {"least_angstrom": 2.84, "mean_angstrom": 2.99, "film_atoms": 4, "film_atoms_near_the_least": 4, "near_means_within_angstrom": 0.35}, "Au–Al": {"least_angstrom": 2.81, "mean_angstrom": 3.49, "film_atoms": 4, "film_atoms_near_the_least": 1, "near_means_within_angstrom": 0.35}, "Au–Cu": {"least_angstrom": 2.74, "mean_angstrom": 3.33, "film_atoms": 4, "film_atoms_near_the_least": 2, "near_means_within_angstrom": 0.35}, "Cu–O": {"least_angstrom": 2.17, "mean_angstrom": 2.68, "film_atoms": 4, "film_atoms_near_the_least": 2, "near_means_within_angstrom": 0.35}, "Cu–Al": {"least_angstrom": 3.02, "mean_angstrom": 3.17, "film_atoms": 4, "film_atoms_near_the_least": 4, "near_means_within_angstrom": 0.35}, "Cu–Cu": {"least_angstrom": 2.72, "mean_angstrom": 2.88, "film_atoms": 4, "film_atoms_near_the_least": 4, "near_means_within_angstrom": 0.35}}, "in_the_top_angstrom_of_a_cell_of_the_bare_face": "2 O, 1 Cu and 1 Al", "area_angstrom2": 50.0, "film_principal_strains": [0.0319, -0.0624], "angle_as_laid_between_film_shortest_in_plane_bond_and_face_shortest_repeat_degrees": 34.6, "k_mesh": [4, 3, 1], "electron_barrier_with_HSE06_edges_eV": 1.77, "ceramic_HSE06_gap_on_its_mesh_eV": 3.52, "barrier_range_over_the_middle_atoms_eV": 0.31, "barrier_definition": "The bulk's HSE06 conduction edge, lined up on the electrostatic potential at the slab's middle atoms, less the slab's r²SCAN+rVV10 Fermi level. The range is the span of those atoms' line-ups. That span is between single sites of a thin, relaxed slab, and isn't the mean's error. In 173 test designs the innermost atoms alone moved the mean by at most about 0.25 eV.", "bulk_HSE06_and_r2SCAN_edges_seconds_on_16_CPUs": 15, "crystals": ["CuAlO₂ is indexed in R-3m, with a = 2.836 Å, c = 16.919 Å, as DFT relaxed it. It started from the Materials Project's entry mp-3748, which PET-MAD relaxed first.", "CuAu is indexed in P4/mmm, with a = 2.845 Å, c = 3.533 Å, as DFT relaxed it. It started from the Crystallography Open Database's entry 9004223, which PET-MAD relaxed first."], "structure_relaxed_by_PET_MAD": {"cell_angstrom": [[0.0, 5.872, 0.0], [-8.507, 0.0, 0.0], [0.0, 0.0, 28.066]], "elements": ["O", "O", "O", "Al", "Al", "Al", "Cu", "Cu", "Cu", "O", "O", "O", "O", "O", "O", "Al", "Al", "Al", "Cu", "Cu", "Cu", "O", "O", "O", "O", "O", "O", "Cu", "Cu", "Cu", "Al", "Al", "Al", "O", "O", "O", "O", "O", "O", "Al", "Al", "Al", "Cu", "Cu", "Cu", "O", "O", "O", "Cu", "Cu", "Cu", "Cu", "Au", "Au", "Au", "Au", "Cu", "Cu", "Cu", "Cu", "Au", "Au", "Au", "Au", "Cu", "Cu", "Cu", "Cu", "Au", "Au", "Au", "Au", "Cu", "Cu", "Cu", "Cu", "Au", "Au", "Au", "Au"], "positions_angstrom": [[-5.672, 3.139, 5.5], [-2.836, 3.139, 5.5], [-0.001, 3.139, 5.5], [-4.254, 4.103, 6.074], [-1.418, 4.103, 6.074], [-7.089, 4.103, 6.074], [-5.671, 1.36, 6.016], [-2.836, 1.36, 6.016], [-0.0, 1.36, 6.016], [-5.671, 5.404, 6.424], [-2.836, 5.404, 6.424], [-0.0, 5.404, 6.424], [-4.254, 3.844, 7.895], [-1.418, 3.844, 7.895], [-7.089, 3.844, 7.895], [-5.671, 5.018, 8.34], [-2.836, 5.018, 8.34], [-0.0, 5.018, 8.34], [-4.253, 2.053, 8.383], [-1.418, 2.053, 8.383], [-7.089, 2.053, 8.383], [-4.253, 0.271, 8.871], [-1.418, 0.271, 8.871], [-7.089, 0.271, 8.871], [-5.668, 4.551, 10.224], [-2.835, 4.55, 10.236], [-0.004, 4.551, 10.225], [-5.668, 2.768, 10.686], [-2.834, 2.76, 10.708], [0.002, 2.766, 10.688], [-4.245, 5.684, 10.741], [-1.426, 5.683, 10.744], [-7.09, 5.685, 10.717], [-5.66, 0.983, 11.176], [-2.834, 0.986, 11.255], [-0.013, 0.982, 11.182], [-4.264, 5.313, 12.665], [-1.406, 5.313, 12.673], [-7.087, 5.318, 12.622], [-5.681, 0.684, 13.003], [-2.837, 0.663, 13.125], [0.01, 0.682, 13.014], [-4.281, 3.571, 13.382], [-1.386, 3.572, 13.399], [-7.086, 3.553, 13.212], [-4.3, 1.711, 13.62], [-1.375, 1.708, 13.638], [-7.088, 1.732, 13.453], [-5.061, 4.659, 15.8], [-9.254, 4.692, 15.806], [-4.981, 1.755, 15.809], [-9.336, 1.724, 15.802], [-7.17, 3.22, 15.9], [-11.399, 3.291, 15.874], [-7.146, 6.138, 15.895], [-11.422, 6.07, 15.917], [-7.141, 4.677, 18.127], [-11.393, 4.663, 18.176], [-7.139, 1.74, 18.114], [-11.393, 1.75, 18.095], [-5.011, 3.202, 18.095], [-9.262, 3.199, 18.088], [-5.007, 6.147, 18.097], [-9.266, 6.149, 18.102], [-4.895, 4.676, 20.35], [-9.148, 4.676, 20.35], [-4.895, 1.74, 20.35], [-9.148, 1.74, 20.35], [-7.021, 3.208, 20.35], [-11.275, 3.208, 20.35], [-7.021, 6.144, 20.35], [-11.275, 6.144, 20.35], [-6.568, 4.676, 22.566], [-10.821, 4.676, 22.566], [-6.568, 1.74, 22.566], [-10.821, 1.74, 22.566], [-4.441, 3.208, 22.566], [-8.695, 3.208, 22.566], [-4.441, 6.144, 22.566], [-8.695, 6.144, 22.566]]}, "structure_relaxed_by_DFT": {"cell_angstrom": [[0.0, 5.872, 0.0], [-8.507, 0.0, 0.0], [0.0, 0.0, 28.066]], "elements": ["O", "O", "O", "Al", "Al", "Al", "Cu", "Cu", "Cu", "O", "O", "O", "O", "O", "O", "Al", "Al", "Al", "Cu", "Cu", "Cu", "O", "O", "O", "O", "O", "O", "Cu", "Cu", "Cu", "Al", "Al", "Al", "O", "O", "O", "O", "O", "O", "Al", "Al", "Al", "Cu", "Cu", "Cu", "O", "O", "O", "Cu", "Cu", "Cu", "Cu", "Au", "Au", "Au", "Au", "Cu", "Cu", "Cu", "Cu", "Au", "Au", "Au", "Au", "Cu", "Cu", "Cu", "Cu", "Au", "Au", "Au", "Au", "Cu", "Cu", "Cu", "Cu", "Au", "Au", "Au", "Au"], "positions_angstrom": [[-5.672, 3.139, 5.5], [-2.836, 3.139, 5.5], [-0.001, 3.139, 5.5], [-4.254, 4.103, 6.074], [-1.418, 4.103, 6.074], [-7.089, 4.103, 6.074], [-5.671, 1.36, 6.016], [-2.836, 1.36, 6.016], [-0.0, 1.36, 6.016], [-5.671, 5.404, 6.424], [-2.836, 5.404, 6.424], [-0.0, 5.404, 6.424], [-4.254, 3.844, 7.895], [-1.418, 3.844, 7.895], [-7.089, 3.844, 7.895], [-5.671, 5.018, 8.34], [-2.836, 5.018, 8.34], [-0.0, 5.018, 8.34], [-4.253, 2.053, 8.383], [-1.418, 2.053, 8.383], [-7.089, 2.053, 8.383], [-4.253, 0.271, 8.871], [-1.418, 0.271, 8.871], [-7.089, 0.271, 8.871], [-5.669, 4.542, 10.215], [-2.838, 4.543, 10.228], [-0.007, 4.542, 10.215], [-5.671, 2.758, 10.686], [-2.839, 2.755, 10.718], [-0.006, 2.758, 10.685], [-4.249, 5.676, 10.741], [-1.428, 5.676, 10.741], [-7.092, 5.676, 10.714], [-5.662, 0.972, 11.173], [-2.84, 0.979, 11.253], [-0.018, 0.972, 11.174], [-4.269, 5.285, 12.649], [-1.415, 5.286, 12.649], [-7.095, 5.283, 12.596], [-5.692, 0.647, 12.998], [-2.844, 0.633, 13.12], [0.007, 0.648, 13.0], [-4.274, 3.528, 13.33], [-1.415, 3.529, 13.327], [-7.095, 3.504, 13.145], [-4.313, 1.679, 13.608], [-1.377, 1.68, 13.609], [-7.096, 1.7, 13.424], [-5.022, 4.678, 15.684], [-9.227, 4.699, 15.686], [-4.941, 1.764, 15.698], [-9.304, 1.744, 15.7], [-7.13, 3.245, 15.871], [-11.371, 3.31, 15.857], [-7.116, 6.149, 15.879], [-11.385, 6.087, 15.904], [-7.149, 4.684, 18.092], [-11.404, 4.667, 18.134], [-7.15, 1.748, 18.068], [-11.401, 1.764, 18.044], [-5.022, 3.207, 17.988], [-9.266, 3.208, 17.985], [-5.014, 6.155, 18.0], [-9.273, 6.155, 18.003], [-4.894, 4.678, 20.255], [-9.147, 4.678, 20.255], [-4.894, 1.742, 20.255], [-9.147, 1.742, 20.255], [-7.02, 3.21, 20.255], [-11.274, 3.21, 20.255], [-7.02, 6.147, 20.255], [-11.274, 6.147, 20.255], [-6.567, 4.678, 22.471], [-10.821, 4.678, 22.471], [-6.567, 1.742, 22.471], [-10.821, 1.742, 22.471], [-4.441, 3.21, 22.471], [-8.694, 3.21, 22.471], [-4.441, 6.147, 22.471], [-8.694, 6.147, 22.471]]}, "run_times": ["search of a film's placings with PET-MAD (80 atoms): 46 s on 16 vCPUs (AMD EPYC).", "r²SCAN+rVV10 relaxation of a slab, 5 runs (32 to 80 atoms): 39 to 173 s each on 16 vCPUs (AMD EPYC, Intel Xeon).", "r²SCAN+rVV10 levels of a slab (80 atoms): 53 s on 16 vCPUs (AMD EPYC)."]}